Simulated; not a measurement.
{"formula": "FeS", "space_group": "P4/nmm", "property": "relaxed structure and formation energy", "method": {"name": "r²SCAN+rVV10", "program": "dft", "known_error": "On layered crystals in our tests, it missed measured formation enthalpies by 0.08 eV per atom and volumes by 1.9% on average. Its competing phases and elements may have used any of our builds. Put on one zero, their energies agreed within 0.13 meV per atom in nine of ten, but about one magnetic run in fifty ended in another state."}, "notes": ["A learned potential took the relaxation's first steps, and DFT finished it. No distortion of lower symmetry was looked for, except any that an order of spins or orbitals brings, so the crystal may be unstable against one.", "The hull is built from a list of measured and predicted phases of these elements, in the same method. Most of those were relaxed by a learned potential and then loosely by DFT, which in a few left the potential's cell as it was.", "In our tests the cohesive energies of 22 transition metals missed by 0.4 eV per atom on average, and a compound carries its elements' errors in proportion.", "Its gap is called direct or indirect in the zone of the magnetic cell, which is twice as large as the crystal's primitive cell and folds its bands.", "In square sheets of Fe in tetrahedra, r²SCAN gives moments that are too large, and often a gap. Real crystals with such sheets are mostly metals, with smaller moments or, as in FeSe and LiFeAs, no magnetic order.", "r²SCAN+rVV10 can choose the wrong magnetic order, or give one to a crystal that really has none."], "caution": "Some of these results are doubtful; see the notes after them.", "values": {"formation_energy_eV_per_atom": -0.532, "energy_above_hull_meV_per_atom": 0, "cohesive_energy_eV_per_atom": 4.53, "band_gap_eV": 0.55, "gap_is_direct": false, "least_direct_gap_eV": 0.69, "density_g_per_cm3": 3.97, "volume_Å3_per_atom": 18.37, "magnetic_order": "antiferromagnetic", "kind_of_order_is_decided_in_this_method": true, "net_moment_μB_per_formula_unit": 0.0, "dimensions_of_bonding": 2, "is_polar": false, "nearest_neighbours_Å": {"Fe–S": 2.29}, "neighbours": {"Fe": "4 S at 2.29 Å and 4 Fe at 2.70 Å [FeS₄ tetrahedron]", "S": "4 Fe at 2.29 Å"}, "lowest_mixture_of_other_formulas": [{"formula": "Fe9S8", "space_group": "Fm-3m", "share_of_atoms": 0.708, "formation_energy_eV_per_atom": -0.478, "structure_is_by_analogy": true}, {"formula": "Fe3S4", "space_group": "Fd-3m", "share_of_atoms": 0.292, "formation_energy_eV_per_atom": -0.552, "structure_is_from": "the Materials Project"}], "energy_above_that_mixture_meV_per_atom": -32}, "measured": ["Measured at 298 K: a = 3.680 Å and c = 5.031 Å (Lai et al., Journal of the American Chemical Society, 2015; COD 4124261). The relaxed volume is 7.8% larger. In the measured cell, the relaxed fractional coordinates put every atom within 0.01 Å of its measured place.", "Measurements find no magnetic order, at 10 K, by neutron diffraction, on a powder (quoted by Vivanco and Rodriguez, arXiv:1603.02334, 2016).", "The measured Debye temperature is 257 K, from the low-temperature heat capacity, on a single crystal (Borg et al., arXiv:1512.01245, 2015).", "The measured superconducting critical temperature is 4.6 K, by electrical resistivity, on a single crystal (Wang et al., arXiv:2009.06623, 2020).", "The measured Sommerfeld coefficient is 3.8 mJ/K² per mole of formula units, from 0.4 to 15 K, from the heat capacity, on crystals (Xing et al., arXiv:1512.04074, 2015).", "Another published value of the Sommerfeld coefficient is 5.1 mJ/K² per mole of formula units, at a low temperature, from the heat capacity, on a single crystal (Borg et al., arXiv:1512.01245, 2015).", "The measured isomer shift of its Fe atoms is 0.37 mm/s, against α-iron, at 293 K, by Mössbauer spectroscopy, on a filtered precipitate (Schröder et al., Minerals, 2020).", "Measured on FeS (phase not stated): band gap 0.1 eV.", "Measured on FeS (P-62c): band gap 0.1 eV (p-type).", "Measured on FeS (hexagonal troilite, P-62c): band gap 0.04 eV.", "Measured on FeS (NiAs type, P63/mmc): cohesive energy 4.14 eV per atom.", "Measured on FeS (phase not stated): cohesive energy 792 kJ/mol (heats of formation).", "Measured: density 4.3 g/cm³ (mackinawite, natural mineral, minor Ni, calculated from X-ray cell).", "Measured on FeS (troilite, P-62c): formation enthalpy -100 kJ/mol (298.15 K).", "Measured on FeS (troilite, P-62c): formation enthalpy -100 kJ/mol, or -0.5182 eV/atom (298.15 K).", "Measured on FeS (pyrrhotite-α): formation enthalpy -100 kJ/mol (298 K).", "Measured: volume 17.03 Å³/atom (298 K, diffraction).", "Measured: volume 16.98 Å³/atom (diffraction)."], "structure": {"origin_choice": 2, "cell": {"a": 3.824, "c": 5.024}, "sites": [["Fe", "2a", 0.75, 0.25, 0], ["S", "2c", 0.25, 0.25, 0.2506]], "relaxed_in": "r²SCAN+rVV10", "before_relaxation": {"source": "a measured one from the Crystallography Open Database", "space_group": "P4/nmm", "origin_choice": 2, "cell": {"a": 3.68, "c": 5.031}, "sites": [["Fe", "2a", 0.75, 0.25, 0], ["S", "2c", 0.25, 0.25, 0.2523]]}}, "notes_on_the_results": {"notes": ["Its volume ends 8% larger than in the measured structure from which it began, which is beyond the usual error.", "Through its 4 S, Fe shares edges with 4 Fe, and corners with 4 Fe (Fe–S–Fe 113°).", "The strongest bonds, judged by their lengths, form layers, and the shortest contact between those is S–S at 3.69 Å.", "The formation energy is relative to ferromagnetic bcc Fe and orthorhombic S₈.", "Only estimates put some other structures of this formula higher, so one may still be lower. They rest partly on stored DFT results in the DFT code's r²SCAN, shifted by a fit to the scale of the DFT code's r²SCAN+rVV10, and partly on structures that a learned potential relaxed, and DFT didn't.", "In its magnetic order, a distortion strains the crystal by up to 2.0%, which is averaged out in the structure that is given."]}, "run_times": {"relaxation_and_ground_state": ["r²SCAN+rVV10 single point, 20 runs: from 4 s (4 atoms, 720 k-points, light settings) to 12 s (4 atoms, 576 k-points, spin-polarised, light settings) on 4 vCPUs (AMD EPYC), summing to 2.7 min.", "r²SCAN+rVV10 single point, 9 runs (light settings): from 7 s (8 atoms, 400 k-points, spin-polarised) to 14 s (16 atoms, 180 k-points, spin-polarised) on 16 vCPUs (AMD EPYC), summing to 75 s.", "r²SCAN+rVV10 relaxation, 3 runs (4 atoms): from 8 s (576 k-points, 7 steps) to 27 s (576 k-points, spin-polarised, 8 steps) on 4 vCPUs (AMD EPYC), summing to 50 s.", "r²SCAN+rVV10 relaxation, 11 runs: from 6 s (8 atoms, 245 k-points, spin-polarised, 2 steps) to 21 s (16 atoms, 144 k-points, spin-polarised, 9 steps) on 16 vCPUs (AMD EPYC), summing to 2.1 min.", "r²SCAN+rVV10 single point with band energies, 3 runs (8 atoms, 245 k-points, spin-polarised): from 7 s (bands at 15 k-points) to 9 s (bands at 142 k-points) on 16 vCPUs (AMD EPYC), summing to 24 s.", "Together these used 74 vCPU-minutes."]}}